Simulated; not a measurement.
{"formula": "Ba3Lu4O9", "space_group": "R32", "property": "core-level shift in X-ray photoemission", "of": {"line": "Lu 4d", "reference": "lutetium, in space group 194"}, "method": {"name": "r²SCAN without spin–orbit coupling, with a core electron taken out of one atom in a supercell of 64 atoms, and the valence electrons relaxed (ΔSCF). Our own script subtracts the reference crystal's result", "program": "VASP 6.6.1, with our DFT code and pydefect 0.10.1 for a charged supercell's images", "known_error": "We have set no line of Lu against a measurement, and it may miss by more than other elements' did. In our tests on 16 lines of oxides with a gap, 11 shifts were 0.4 to 1.5 eV above the measured ones, by 1.1 on average, and the others, which were Ti's and those of the narrow-gap Bi₂O₂Se, were up to 0.8 below them."}, "notes": ["The hole leaves the supercell charged. The screening part includes a correction of +0.51 eV for its periodic images, with the electrons' permittivity of 4.0 to 4.1 that our DFT code gives in r²SCAN.", "Counted from the valence band's top, as the known error's measurements of such crystals are too, a shift tells as much of that top as of the atom's charge. Counted from the Fermi level, as most spectra are, the line would lie higher by up to that top's real distance from the conduction band. The top is r²SCAN's, whose error differs between kinds of state, so a small shift between two crystals with unlike tops may be the functional's.", "The f states of Lu are treated as ordinary bands, without spin–orbit coupling or a correction for their correlation. If they lie at the valence band's top, the energy, which is counted from there, is less sure than usual.", "The sites of Lu are numbered as the structure lists them, and a value without a site is the mean over its atoms.", "A positive shift is a higher binding energy than the reference's. The initial-state part is from the level's depth in the ground state, and the screening part is positive where the hole is screened less well than in the reference. Satellites, vibrations and surfaces are left out.", "The level's depth is from the crystal's own cell, and the screening part from two runs of the supercell with the same settings, with the hole and without. There the hole's atom is a species of its own, and the others may have softer PAW files.", "The reference was calculated at its structure as relaxed in r²SCAN.", "The remaining notes are on the crystal's structure and ground state.", "The gap in r²SCAN is typically 20 to 30% too narrow, by our tests."], "values": {"binding_energy_shift_eV": -1.7, "initial_state_part_eV": -3.57, "screening_part_eV": 1.87, "binding_energy_shift_by_site_eV": {"Lu1": -1.43, "Lu2": -1.97}, "initial_state_part_by_site_eV": {"Lu1": -3.29, "Lu2": -3.84}, "screening_part_by_site_eV": {"Lu1": 1.87, "Lu2": 1.87}, "counted_from": "the valence band's top", "reference_counted_from": "the Fermi level"}, "structure": {"cell": {"a": 5.999, "c": 24.889}, "sites": [["Ba", "3a", 0, 0, 0], ["Ba", "6c", 0, 0, 0.4183], ["Lu", "6c", 0, 0, 0.157], ["Lu", "6c", 0, 0, 0.2819], ["O", "9d", 0.5498, 0, 0], ["O", "18f", 0.0121, 0.4611, 0.4436]], "relaxed_in": "r²SCAN", "starting_structure": "a calculated one from the Open Quantum Materials Database"}, "ground_state": {"method": "r²SCAN", "program": "our DFT code", "energy_above_hull_meV_per_atom": 8, "magnetic_order": "none"}, "notes_on_the_results": {"notes": ["Only the shift is given, since we have no measured line of the reference to set a scale.", "The remaining notes are on the crystal's structure and ground state.", "The crystal lies 8 meV per atom above another structure of this formula, one from the Materials Project in space group R3."]}, "run_times": {"this_property": ["Our DFT code, r²SCAN DFPT permittivity and Born charges with their ground state (16 atoms, 49 k-points, 49-point k-mesh for the density and further k-points of its own for the field's response): 16 s on 16 vCPUs (AMD EPYC).", "pydefect, image-charge correction: 2 s on 4 vCPUs (AMD EPYC).", "Its runs, timed or not, include those on its reference."]}}